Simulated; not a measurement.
{"formula": "BaCuPS4", "space_group": "I-4", "property": "Pockels effect", "method": {"name": "r²SCAN perturbation theory for χ⁽²⁾, the Raman tensors and the Born charges, and r²SCAN+rVV10 finite displacements for the vibrations at Γ, in a clamped cell at 0 K and at low optical frequency", "program": "The DFT code, with our own scripts for combining those by Veithen, Gonze and Ghosez's formula", "known_error": "In our tests on ten bulk crystals with gaps over 1.5 eV in r²SCAN, a main entry was typically 16% from the measured one and 0.6 to 1.3 times it, but three or four times off against films of AlN and GaN, and other entries were rougher."}, "notes": ["r is in Voigt's notation, with x, y and z along a, b and c. Symmetry gives the entries that aren't listed, and all change sign in the inverted crystal.", "Each largest value is over all polarisations of the light and directions of the field. The field's sense, which isn't given, is the one that makes r positive, and its parts' signs follow that.", "A field E changes the refractive index n by −n³rE/2.", "Copper's filled 3d levels lie too high in r²SCAN, which often makes the gap far too narrow, so the electrons' response may be several times too large.", "The remaining notes are on the crystal's structure and ground state.", "r²SCAN+rVV10 puts Cu's and Ag's filled d levels too high, so such a compound's gap is typically 0.6 to 1.1 eV too narrow, and can close."], "structure": {"cell": {"a": 6.807, "c": 7.751}, "sites": [["Ba", "2a", 0, 0, 0], ["Cu", "2b", 0, 0, 0.5], ["P", "2c", 0, 0.5, 0.25], ["S", "8g", 0.1367, 0.2659, 0.3714]], "relaxed_in": "r²SCAN+rVV10", "starting_structure": "a calculated one from the Alexandria database"}, "values": {"largest_r_pm_per_V": 15.3, "largest_n3r_pm_per_V": 178, "largest_n3r_over_the_permittivity_along_the_field_pm_per_V": 14.5, "of_the_largest_r": {"light_polarised": "at θ = 46° from z and φ = 12° from x", "field": "at θ = 77° from z and φ = 25° from x", "electrons_part_pm_per_V": 6.54, "ions_part_pm_per_V": 8.73, "clamped_permittivity_along_the_field": 13.0, "vibrations_that_give_most": [{"frequency_cm-1": 41, "part_pm_per_V": 7.48, "kinetic_energy": "83% on S"}, {"frequency_cm-1": 332, "part_pm_per_V": 1.26, "kinetic_energy": "80% on S and 12% on P"}]}, "of_the_largest_n3r_over_the_permittivity": {"light_polarised": "at θ = 54° from z and φ = 13° from x", "field": "at θ = 49° from z and φ = 24° from x", "refractive_index": 2.287, "r_pm_per_V": 13.5, "electrons_part_pm_per_V": 6.61, "ions_part_pm_per_V": 6.92, "clamped_permittivity_along_the_field": 11.2, "vibrations_that_give_most": [{"frequency_cm-1": 41, "part_pm_per_V": 5.52, "kinetic_energy": "83% on S"}, {"frequency_cm-1": 332, "part_pm_per_V": 0.93, "kinetic_energy": "80% on S and 12% on P"}]}, "r_pm_per_V": {"r51": 11.8, "r41": 9.09, "r13": 5.98, "r63": 2.77}, "electrons_parts_pm_per_V": {"r51": 5.49, "r41": 2.84, "r13": 4.63, "r63": 2.4}, "ions_parts_pm_per_V": {"r51": 6.31, "r41": 6.25, "r13": 1.35, "r63": 0.37}, "refractive_indices_for_light_polarised": {"across c": 2.358, "along c": 2.165}}, "ground_state": {"method": "r²SCAN+rVV10", "program": "dft", "energy_above_hull_meV_per_atom": 128, "magnetic_order": "none"}, "notes_on_the_results": {"notes": ["The electrons' response keeps r²SCAN's own gap, which is about 2.3 eV on its k-mesh, though a mesh can miss the band edges. The cell is clamped, as above its acoustic resonances, so the part that a piezoelectric strain adds is left out.", "An assumed error of 0.06 eV/Å² in the force constants could change the largest r by about 2.06 pm/V.", "The product n³r is largest for about the same light and field as r.", "An assumed error of 0.06 eV/Å² in the force constants could change the r in the largest n³r over the permittivity by about 1.54 pm/V."]}, "run_times": {"this_property": ["r²SCAN DFPT Raman tensors and χ⁽²⁾ with their ground state (7 atoms, 4×4×4 k-mesh, further k-points of its own for the field's response): 44 s on 16 vCPUs (Intel Xeon).", "r²SCAN+rVV10 finite-difference Γ-point phonons with their ground state (7 atoms, 96 k-points): 21 s on 16 vCPUs (AMD EPYC).", "r²SCAN DFPT permittivity and Born charges with their ground state (7 atoms, 96 k-points, further k-points of its own for the field's response): 9 s on 16 vCPUs (Intel Xeon).", "Together these used 20 vCPU-minutes."]}}